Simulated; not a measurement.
{"formula": "La2MnPd3Sn4", "space_group": "P-4m2", "property": "altermagnetism and spin splitting", "method": {"name": "r²SCAN", "program": "dft", "known_error": "Its classing of a given order agreed with a second analysis for all 137 antiferromagnets in our tests, so it is as sure as the calculated order and structure."}, "notes": ["The values leave out spin–orbit coupling.", "The remaining notes are on the crystal's structure and ground state.", "r²SCAN can give a metal moments that are too large, or that the real one lacks, and can choose the wrong order."], "structure": {"cell": {"a": 4.532, "c": 11.19}, "sites": [["La", "2g", 0, 0.5, 0.2479], ["Mn", "1a", 0, 0, 0], ["Pd", "1b", 0.5, 0.5, 0], ["Pd", "2g", 0, 0.5, 0.6294], ["Sn", "1c", 0.5, 0.5, 0.5], ["Sn", "1d", 0, 0, 0.5], ["Sn", "2g", 0, 0.5, 0.8651]], "relaxed_in": "r²SCAN", "starting_structure": "a calculated one from the Alexandria database"}, "values": {"is_altermagnet": false, "largest_spin_moment_within_a_sphere_μB": 4.06}, "ground_state": {"method": "r²SCAN", "program": "dft", "energy_above_hull_meV_per_atom": 11, "magnetic_order": "antiferromagnetic"}, "notes_on_the_results": {"notes": ["In the calculated order, spins are parallel out to 10.13 Å, and opposed in all of the Mn–Mn pairs at 11.19 Å and in all at 12.07 Å. The real crystal's pattern can be another.", "It isn't an altermagnet, since a translation takes one spin's atoms to the other's, which makes the two spins' bands the same at every k-point. None of the orders that were searched is one."]}}